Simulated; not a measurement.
{"subject": "A step of wet etching: the Ge–Ge bond of GeH(GeH₃)₂–GeH₃, attacked in water by OH⁻ with N(CH₃)₄⁺, with 3 further water molecules", "context": "The cluster is a free molecule that stands for one site of germanium, with no lattice to hold it. The etchant is met in concentrated TMAH. Clusters and etchants are crossed systematically, so this needn't be a workable etch, and one step's rate isn't a film's etch rate.", "cluster_smiles": "[GeH3][GeH:1]([GeH3])[GeH3:2]", "etchant_smiles": "[OH-:3].C[N+](C)(C)C", "numbered_atoms": "1 is the centre, 2 leaves it, and 3 or an atom like it attacks. Protons on N, O, S and halogens are free to move, so the names are of the starting forms.", "total_charge": 0, "method": {"search": "A learned potential (OrbMol-v2), with a correction for the solvent that we fitted to DFT, searched at random for the complexes, intermediates and saddles, with protons passing directly or by way of the other molecules. It kept only paths on which the named etchant breaks the named bond, though a water may bind the centre too, and which leave the cluster's other bonds whole. So an attack by another of the molecules, on another bond or on a capping group may be faster. Most of that search ran on a quicker network that we taught to copy the potential, which then refined the lowest. All structures are closed shells, so no path by way of radicals, or of the solid's own electrons and holes, was searched.", "structures_and_vibrations": "B3LYP-D4 in PySCF, in a C-PCM continuum of water with SMD's radii (but at least 2 Å for metals), then converged the lowest candidates, followed each saddle downhill to both its ends by relaxations in short steps, and gave the vibrations, by differences of its forces. Its basis is def2-SVP on H to F, and def2-TZVP on heavier atoms without the main groups' f functions, with diffuse functions on N, chalcogens and halogens. Every structure, vibration and energy here is from DFT or beyond. ", "energies": "Final energies are single points by PySCF, in the def2-TZVPD basis with density fitting, in SMD's continuum of water at 25 °C, with SMD18's radii for Br and I and at least 2 Å for each metal. Elements past Kr have def2's scalar-relativistic core potentials, and there is no other relativity, no spin–orbit coupling and no counterpoise correction. The second continuum is C-PCM, with 1.2 times the van der Waals radii (1.32 Å for H, and at least 2.4 Å for metals) and no surface tensions. The values in a vacuum are on the same structures. There most ions with two or more negative charges don't bind their last electrons, which only the basis holds in. CCSD(T) is a composite estimate of its basis limit in a vacuum, with ωB97M-V's solvation energy added: Hartree–Fock in quadruple zeta, MP2's correlation extrapolated from triple and quadruple zeta (both by PySCF), and Psi4's DLPNO-CCSD(T) less its local MP2 in triple zeta, with its normal cut-offs, but for a tight one on pairs and looser ones on triples. The bases are jun-cc-pV(n+d)Z for H, B to F and Al to Cl, cc-pwCVnZ for the d block, and aug-cc-pwCVnZ less its highest diffuse shell for the heavier p block, with core potentials from Cu on. The d block's outer cores and the heavier p block's d shells are correlated, and other cores are frozen. On 14 small reactions of ours, the local approximation was 0.014 eV (0.6% of their mean size) from canonical CCSD(T) on average, and at most 0.04 eV (3%), and bound every complex a little too weakly.", "charges_and_bond_orders": "Charges, Wiberg's bond orders (both in intrinsic atomic orbitals) and frontier levels are ωB97M-V's in SMD. Atoms are numbered by their lines in that point's own structure, and angles are in degrees.", "free_energies": "A free energy adds to each method's energy the zero-point and thermal terms of a rigid rotor and harmonic oscillator, with Grimme's free-rotor entropy for soft modes, at 1 mol/L. Each state is the lowest arrangement that was found for it, with no symmetry number or entropy of conformers, so values are for one bond. Changes of conformer and of hydrogen bonds, the moves of protons away from an intermediate's centre or within the reactants' and products' complexes, and a metal's uptake of water are all taken to be fast.", "barriers_and_rates": "The barrier is the largest rise in free energy along the path, from the separate reactants, their complex, or any intermediate that is reached before that rise's top. B3LYP-D4, with estimated thermal terms, judges which minima off the path are so reached. But where such a minimum seemed deep enough to raise the barrier, and its way in lay within about 30 kJ/mol of that top, ωB97M-V at 25 °C settles it for all methods. Every method's barrier is along the path that is lowest by ωB97M-V, which needn't be its own lowest. Rates are Eyring's, with no tunnelling or recrossing. The continuum is that of pure water at 25 °C at every temperature, which is a rough stand-in for a hot or concentrated bath, and its own entropy is counted in the energy. Bringing molecules together costs a gas's entropy here, so a barrier from the separate reactants probably grows too fast with temperature, by roughly 15 kJ/mol in 100 K, and these rates give no reliable activation energy."}, "known_errors": "These calculations missed their check against measurements, in every method. On 31 measured rates of molecules in water, ωB97M-V's barriers are 13 kJ/mol (17%) off on average, which is over a hundredfold in rate. It orders 49 of 53 clearly different pairs of molecules' rates rightly, but its differences are about as far off as the measured ones are large. Against 19 etch rates of Si, Ge and their compounds, each taken as one site's barrier, it's 27 kJ/mol (30%) off, and orders only 16 of 21 clear pairs rightly, so it doesn't predict selectivities. Its 22 activation energies are 30 kJ/mol (51%) too low on average. No molecule tested an oxidation, fluoride's attack on Si, or any bond of Si or Ge but Si–O, and nothing tested HfO₂, ZrO₂, a low-k film or any III–V compound but AlN. For bonds of Ge, ωB97M-V rightly makes SiGe slower than Si in TMAH, but with a barrier 40 kJ/mol (46%) too high. That of Ge in H₂O₂ is 57 (83%) too high, which wrongly makes it slower than Si there, though it really etches far faster. Water's own path also runs in such a bath, so a barrier above water's doesn't mean that this etchant slows the step. In our own tests, three new searches in place of the one, with an earlier and less thorough way of following them up, moved 102 barriers by 4 kJ/mol (6%) on average, 13 of them by over 10, and by at most 26. Converging and vibrating the structures again in a triple-zeta basis on every atom moved 21 smaller cases' barriers by 1.2 kJ/mol (1.4%) on average, and by at most 4. The forces leave out the grid's response. Adding it, on a finer grid, moved 34 structures' free energies by 0.3 kJ/mol on average (0.4% of a typical barrier), and by at most 3.", "separate_reactants": {"about": "The zero of every level is the cluster alone at 1 mol/L, and the etchant together with its waters at 1 mol/L, each in the continuum. That leaves out the coming together of C₄H₁₂N⁺ and OH⁻ from a dilute bath, whose free energy is +6 kJ/mol by ωB97M-V at 1 mol/L, from three waters round each.", "cluster": {"centre": "Ge2", "centre's_charge": 0.02, "centre's_neighbours": [{"atoms": "Ge2–Ge4", "group": "GeH₃, which leaves", "length_ang": 2.438, "bond_order": 0.99, "charge": 0.28}, {"atoms": "Ge2–Ge1", "group": "GeH₃", "length_ang": 2.437, "bond_order": 0.99, "charge": 0.28, "angle_from_the_leaving_atom": 110}, {"atoms": "Ge2–Ge3", "group": "GeH₃", "length_ang": 2.438, "bond_order": 0.99, "charge": 0.28, "angle_from_the_leaving_atom": 110}, {"atoms": "Ge2–H8", "group": "H", "length_ang": 1.548, "bond_order": 0.96, "charge": -0.07, "angle_from_the_leaving_atom": 109}], "highest_filled_eV": -9.278, "lowest_empty_eV": 1.232}, "etchant_with_its_waters": {"molecules": "C₄H₁₂N⁺ + OH⁻ + 3 H₂O", "highest_filled_eV": -9.823}}, "mechanism": "direct: no adduct of the new group was found to lie on the path", "lowest_path_found": [{"point": "the reactants' complex", "molecules": "C₄H₁₂N⁺ + Ge₄H₁₀ + OH⁻ + 3 H₂O", "free_energy_at_25_C_kJ_per_mol": {"ωB97M-V": 25.7, "PBE0-D3(BJ)": 24.8, "r²SCAN-D4": 30.2, "LC-ωPBE-D3(BJ)": 23.8, "ωB97M-V in C-PCM": 44.1}, "energy_without_thermal_terms_by_ωB97M-V_kJ_per_mol": -33.6, "centre": "Ge2", "centre's_charge": 0.02, "centre's_neighbours": [{"atoms": "Ge2–Ge4", "group": "GeH₃, which leaves", "length_ang": 2.442, "bond_order": 0.99, "charge": 0.28}, {"atoms": "Ge2–Ge1", "group": "GeH₃", "length_ang": 2.439, "bond_order": 0.99, "charge": 0.29, "angle_from_the_leaving_atom": 111}, {"atoms": "Ge2–Ge3", "group": "GeH₃", "length_ang": 2.437, "bond_order": 0.99, "charge": 0.28, "angle_from_the_leaving_atom": 112}, {"atoms": "Ge2–H17", "group": "H", "length_ang": 1.551, "bond_order": 0.96, "charge": -0.06, "angle_from_the_leaving_atom": 107}]}, {"point": "held point 1", "what": "No lower saddle was found for this part, in which Ge2–O13 forms and Ge2–Ge4 breaks. In its place this is the structure relaxed with Ge2–Ge4 held apart, from which DFT falls to the bonded side when it's let go.", "force_left_on_that_bond_eV_per_ang": 0.15, "free_energy_at_25_C_kJ_per_mol": {"ωB97M-V": 83.2, "PBE0-D3(BJ)": 95.1, "r²SCAN-D4": 96.0, "LC-ωPBE-D3(BJ)": 103.8, "ωB97M-V in C-PCM": 86.9}, "energy_without_thermal_terms_by_ωB97M-V_kJ_per_mol": 23.2, "centre": "Ge2", "centre's_charge": 0.53, "centre's_neighbours": [{"atoms": "Ge2–Ge4", "group": "GeH₃, which leaves", "length_ang": 3.995, "bond_order": 0.06, "charge": -0.45}, {"atoms": "Ge2–Ge1", "group": "GeH₃", "length_ang": 2.446, "bond_order": 0.96, "charge": 0.25, "angle_from_the_leaving_atom": 71}, {"atoms": "Ge2–Ge3", "group": "GeH₃", "length_ang": 2.442, "bond_order": 0.97, "charge": 0.27, "angle_from_the_leaving_atom": 80}, {"atoms": "Ge2–O13", "group": "OH", "length_ang": 1.875, "bond_order": 0.67, "charge": -0.81, "hydrogen_bonds_accepted": 2, "angle_from_the_leaving_atom": 173}, {"atoms": "Ge2–H17", "group": "H", "length_ang": 1.539, "bond_order": 0.94, "charge": -0.08, "angle_from_the_leaving_atom": 75}], "other_imaginary_modes_counted_as_real_per_cm": ["20i", "14i"]}, {"point": "intermediate 1", "what": "an intermediate with the bond broken and a new group on the centre", "molecules": "C₄H₁₂N⁺ + Ge₃H₈O + GeH₃⁻ + 3 H₂O", "free_energy_at_25_C_kJ_per_mol": {"ωB97M-V": 76.0, "PBE0-D3(BJ)": 82.6, "r²SCAN-D4": 82.8, "LC-ωPBE-D3(BJ)": 93.3, "ωB97M-V in C-PCM": 76.1}, "energy_without_thermal_terms_by_ωB97M-V_kJ_per_mol": 12.7, "centre": "Ge2", "centre's_charge": 0.54, "centre's_neighbours": [{"atoms": "Ge2–Ge4", "group": "GeH₃, which leaves", "length_ang": 4.376, "bond_order": 0, "charge": -0.4}, {"atoms": "Ge2–Ge1", "group": "GeH₃", "length_ang": 2.442, "bond_order": 0.97, "charge": 0.26, "angle_from_the_leaving_atom": 67}, {"atoms": "Ge2–Ge3", "group": "GeH₃", "length_ang": 2.439, "bond_order": 0.97, "charge": 0.26, "angle_from_the_leaving_atom": 137}, {"atoms": "Ge2–O5", "group": "OH", "length_ang": 1.846, "bond_order": 0.72, "charge": -0.81, "hydrogen_bonds_accepted": 2, "angle_from_the_leaving_atom": 45}, {"atoms": "Ge2–H17", "group": "H", "length_ang": 1.549, "bond_order": 0.93, "charge": -0.09, "angle_from_the_leaving_atom": 108}]}, {"point": "saddle 1", "what": "Between the two ends of its descents, H24 moves from O5 to Ge4.", "unstable_mode_per_cm": "1362i", "that_mode_mostly_changes": ["O5–H24", "Ge4–H24"], "free_energy_at_25_C_kJ_per_mol": {"ωB97M-V": 103.8, "PBE0-D3(BJ)": 100.9, "r²SCAN-D4": 92.7, "LC-ωPBE-D3(BJ)": 110.3, "ωB97M-V in C-PCM": 97.2}, "energy_without_thermal_terms_by_ωB97M-V_kJ_per_mol": 54.5, "centre": "Ge2", "centre's_charge": 0.56, "centre's_neighbours": [{"atoms": "Ge2–Ge4", "group": "GeH₄, which leaves", "length_ang": 4.217, "bond_order": 0, "charge": -0.06}, {"atoms": "Ge2–Ge1", "group": "GeH₃", "length_ang": 2.45, "bond_order": 0.95, "charge": 0.23, "angle_from_the_leaving_atom": 127}, {"atoms": "Ge2–Ge3", "group": "GeH₃", "length_ang": 2.448, "bond_order": 0.95, "charge": 0.23, "angle_from_the_leaving_atom": 69}, {"atoms": "Ge2–O5", "group": "O", "length_ang": 1.803, "bond_order": 0.82, "charge": -0.9, "hydrogen_bonds_accepted": 3, "angle_from_the_leaving_atom": 41}, {"atoms": "Ge2–H17", "group": "H", "length_ang": 1.554, "bond_order": 0.92, "charge": -0.11, "angle_from_the_leaving_atom": 121}], "other_changing_bonds": [{"atoms": "Ge4–H24", "length_ang": 1.774, "bond_order": 0.62}, {"atoms": "O5–H24", "length_ang": 1.323, "bond_order": 0.32}]}, {"point": "the products' complex", "molecules": "C₄H₁₂N⁺ + Ge₃H₇O⁻ + GeH₄ + 3 H₂O", "free_energy_at_25_C_kJ_per_mol": {"ωB97M-V": 40.0, "PBE0-D3(BJ)": 48.4, "r²SCAN-D4": 43.1, "LC-ωPBE-D3(BJ)": 38.3, "ωB97M-V in C-PCM": 48.8}, "energy_without_thermal_terms_by_ωB97M-V_kJ_per_mol": -9.8, "centre": "Ge2", "centre's_charge": 0.58, "centre's_neighbours": [{"atoms": "Ge2–Ge4", "group": "GeH₄, which leaves", "length_ang": 4.315, "bond_order": 0, "charge": 0.38}, {"atoms": "Ge2–Ge1", "group": "GeH₃", "length_ang": 2.451, "bond_order": 0.94, "charge": 0.22}, {"atoms": "Ge2–Ge3", "group": "GeH₃", "length_ang": 2.452, "bond_order": 0.94, "charge": 0.2}, {"atoms": "Ge2–O5", "group": "O", "length_ang": 1.781, "bond_order": 0.89, "charge": -0.95, "hydrogen_bonds_accepted": 3}, {"atoms": "Ge2–H17", "group": "H", "length_ang": 1.553, "bond_order": 0.9, "charge": -0.12}]}], "barrier": {"at_25_C_kJ_per_mol": {"ωB97M-V": 103.8, "PBE0-D3(BJ)": 100.9, "r²SCAN-D4": 96.0, "LC-ωPBE-D3(BJ)": 110.3, "ωB97M-V in C-PCM": 97.2}, "range_over_the_methods_kJ_per_mol": 14.3, "that_range_as_percent_of_ωB97M-V's_barrier": 14, "by_ωB97M-V_it_runs": "from the separate reactants to saddle 1", "its_parts_by_ωB97M-V_kJ_per_mol": {"energy_in_a_vacuum": 0.2, "the_continuum": 54.3, "zero_point_energy": -6.2, "thermal_enthalpy": 0.7, "minus_T_times_entropy": 54.8}, "the_same_rise_by_the_structures'_B3LYP-D4_kJ_per_mol": 107.1}, "rates": [{"celsius": 25, "barrier_by_ωB97M-V_kJ_per_mol": 103.8, "log10_of_the_rate_per_second_with_1_mol_per_L_of_etchant_with_its_parts_together": {"ωB97M-V": -5.4, "PBE0-D3(BJ)": -4.9, "r²SCAN-D4": -4.0, "LC-ωPBE-D3(BJ)": -6.5, "ωB97M-V in C-PCM": -4.2}}, {"celsius": 80, "barrier_by_ωB97M-V_kJ_per_mol": 114.2, "log10_of_the_rate_per_second_with_1_mol_per_L_of_etchant_with_its_parts_together": {"ωB97M-V": -4.0, "PBE0-D3(BJ)": -3.6, "r²SCAN-D4": -2.8, "LC-ωPBE-D3(BJ)": -5.0, "ωB97M-V in C-PCM": -3.1}}], "net_reaction": {"about": "That bond's reaction with the neutral reagent, between separate molecules in the continuum with no explicit water, each at 1 mol/L but for water, which is pure. Against eight measured equilibria, ωB97M-V's net reactions are 28 kJ/mol (109%) too favourable for the four in which HF replaces a borate's OH, and 6 (47%) off on average for the rest.", "smiles": "O + [GeH3][GeH]([GeH3])[GeH3] >> [GeH4] + [OH][GeH]([GeH3])[GeH3]", "free_energy_at_25_C_kJ_per_mol": {"ωB97M-V": 14.8, "PBE0-D3(BJ)": 26.7, "r²SCAN-D4": 15.5, "LC-ωPBE-D3(BJ)": 20.4, "CCSD(T)": 21.9, "ωB97M-V in C-PCM": 16.1}, "energy_without_thermal_terms_by_ωB97M-V_kJ_per_mol": 35.4}, "starts_in_the_search": 9061, "series": ["Ge–GeH₃, with H or GeH₃ on the centre, in which what changes is the number of GeH₃ groups on the centre", "GeH–GeH₃, with SiH₃ or GeH₃ on the centre, in which what changes is the number of GeH₃ groups on the centre", "MH with three M′H₃ groups, one of which leaves, in which what changes is the elements M and M′", "GeH(GeH₃)₂–GeH₃ with each etchant"], "structures_ang": {"the separate cluster": ["Ge -1.952 -0.707 1.010", "Ge -0.328 0.468 -0.377", "Ge 1.312 1.591 1.034", "Ge 0.790 -1.099 -1.873", "H -2.678 0.264 1.966", "H -1.239 -1.776 1.866", "H -3.017 -1.417 0.147", "H -1.069 1.530 -1.226", "H 0.633 2.601 1.985", "H 2.067 0.556 1.895", "H 2.350 2.356 0.183", "H 1.827 -0.380 -2.762", "H 1.528 -2.177 -1.052", "H -0.224 -1.810 -2.795"], "the reactants' complex": ["Ge 3.154 -0.366 1.587", "Ge 2.668 2.009 1.316", "Ge 2.203 2.629 -0.994", "Ge 0.897 2.709 2.845", "O 0.211 -3.193 -1.783", "C -1.783 0.269 -1.634", "N -1.873 0.389 -0.143", "C -1.896 1.837 0.242", "C -0.684 -0.273 0.486", "C -3.127 -0.278 0.336", "O 0.929 -3.807 0.656", "O -2.354 -3.566 -1.497", "O 1.745 -1.098 -2.150", "H 3.951 -0.600 2.890", "H 3.986 -0.918 0.411", "H 1.850 -1.180 1.686", "H 3.950 2.785 1.717", "H 1.890 4.139 -1.085", "H 1.001 1.863 -1.574", "H 3.431 2.340 -1.886", "H 0.078 3.878 2.256", "H 1.508 3.183 4.183", "H -0.071 1.550 3.150", "H 1.126 -1.890 -2.009", "H -0.865 0.766 -1.967", "H -1.756 -0.794 -1.896", "H -2.662 0.752 -2.075", "H -1.975 1.906 1.332", "H -0.965 2.303 -0.100", "H -2.762 2.311 -0.237", "H -0.666 -1.324 0.179", "H 0.220 0.240 0.144", "H -0.775 -0.190 1.575", "H -3.986 0.217 -0.134", "H -3.089 -1.334 0.048", "H -3.179 -0.179 1.426", "H 0.667 -3.571 -0.298", "H 1.390 -3.021 0.985", "H -2.796 -2.904 -2.048", "H -1.358 -3.402 -1.637", "H 1.225 -0.318 -1.910", "H 0.544 -3.868 -2.392"], "held point 1": ["Ge -0.553 -0.463 -2.733", "Ge -0.989 -1.861 -0.775", "Ge -2.716 -3.564 -1.063", "Ge -4.155 0.498 -1.388", "O 3.617 -0.865 1.578", "C 0.997 3.510 1.430", "N 0.519 2.136 1.075", "C -0.885 2.216 0.555", "C 0.552 1.262 2.293", "C 1.412 1.551 0.023", "O 1.407 -2.518 2.251", "O 2.926 -1.502 -0.997", "O 0.598 -2.791 -0.410", "H -1.402 -0.952 -3.923", "H -0.871 1.020 -2.472", "H 0.939 -0.577 -3.124", "H -1.129 -1.055 0.529", "H -3.757 -3.510 0.072", "H -2.044 -4.956 -1.046", "H -3.433 -3.383 -2.414", "H -3.789 1.995 -0.936", "H -4.302 0.890 -2.939", "H -5.724 0.671 -1.084", "H 4.465 -1.299 1.757", "H 2.022 3.436 1.813", "H 0.971 4.132 0.527", "H 0.331 3.923 2.197", "H -1.523 2.639 1.339", "H -0.891 2.858 -0.333", "H -1.219 1.207 0.293", "H 1.584 1.214 2.659", "H 0.200 0.263 2.013", "H -0.105 1.701 3.054", "H 1.073 0.533 -0.194", "H 1.350 2.175 -0.875", "H 2.438 1.532 0.409", "H 2.191 -1.942 2.122", "H 1.087 -2.677 1.336", "H 3.442 -1.036 0.618", "H 2.068 -1.968 -0.830", "H 2.693 -0.770 -1.589", "H 0.606 -3.671 -0.818"], "intermediate 1": ["Ge 3.113 0.438 1.377", "Ge 1.578 -1.425 1.742", "Ge -0.211 -0.996 3.344", "Ge 2.299 -0.646 -2.503", "O 0.727 -1.870 0.167", "C 0.379 2.782 -1.538", "N -0.944 2.268 -1.057", "C -0.784 1.674 0.309", "C -1.442 1.215 -2.002", "C -1.929 3.396 -1.000", "O -1.974 -1.724 0.185", "O -2.280 -4.132 1.452", "O 0.211 -4.614 0.144", "H 4.320 0.007 0.521", "H 2.414 1.629 0.702", "H 3.637 0.895 2.757", "H 2.364 -2.699 2.141", "H 0.408 -0.579 4.695", "H -1.131 0.138 2.856", "H -1.062 -2.262 3.569", "H 3.432 -1.516 -3.231", "H 1.545 -0.255 -3.860", "H 3.174 0.692 -2.451", "H 1.196 -1.495 -0.639", "H 0.245 3.204 -2.541", "H 1.087 1.946 -1.567", "H 0.728 3.552 -0.840", "H -1.763 1.324 0.653", "H -0.082 0.836 0.244", "H -0.395 2.446 0.983", "H -0.706 0.403 -2.032", "H -1.556 1.665 -2.995", "H -2.405 0.845 -1.634", "H -2.031 3.821 -2.005", "H -1.551 4.152 -0.301", "H -2.890 3.001 -0.652", "H -2.227 -0.953 0.714", "H -0.983 -1.697 0.152", "H -2.244 -3.227 1.051", "H -2.085 -3.990 2.390", "H -0.648 -4.581 0.615", "H 0.467 -3.666 0.084"], "saddle 1": ["Ge 1.820 -2.313 -1.448", "Ge 0.909 -0.288 -2.483", "Ge -1.356 -0.656 -3.338", "Ge -1.825 2.415 -0.750", "O 0.910 1.071 -1.299", "C -2.081 -1.830 2.980", "N -1.091 -1.142 2.090", "C -1.517 -1.287 0.661", "C 0.262 -1.761 2.271", "C -1.027 0.313 2.444", "O 4.003 2.986 -0.134", "O 2.113 3.257 -2.200", "O 2.461 0.854 0.825", "H 2.882 -1.975 -0.377", "H 0.723 -3.162 -0.775", "H 2.500 -3.196 -2.520", "H 1.828 0.133 -3.664", "H -1.975 0.636 -3.916", "H -1.311 -1.704 -4.475", "H -2.303 -1.193 -2.247", "H -2.293 3.479 -1.810", "H -1.953 3.246 0.579", "H -3.103 1.508 -0.658", "H -0.275 1.611 -1.062", "H -3.062 -1.363 2.834", "H -1.753 -1.716 4.020", "H -2.117 -2.891 2.705", "H -2.509 -0.835 0.545", "H -1.546 -2.353 0.410", "H -0.791 -0.766 0.030", "H 0.197 -2.822 2.006", "H 0.970 -1.246 1.612", "H 0.560 -1.644 3.320", "H -0.300 0.799 1.784", "H -2.021 0.750 2.299", "H -0.716 0.403 3.491", "H 3.561 2.214 0.288", "H 3.402 3.192 -0.885", "H 1.632 2.430 -1.889", "H 1.476 3.976 -2.071", "H 1.851 0.894 0.024", "H 2.862 -0.026 0.779"], "the products' complex": ["Ge 0.134 3.302 -1.515", "Ge 1.059 1.156 -0.777", "Ge 1.679 1.310 1.590", "Ge 1.191 -3.147 -0.485", "O 2.485 0.728 -1.755", "C -3.720 -0.919 2.344", "N -2.623 -0.570 1.385", "C -2.499 0.922 1.292", "C -1.329 -1.153 1.869", "C -2.943 -1.129 0.031", "O 2.015 -0.953 -3.696", "O 4.316 -0.563 -0.407", "O 3.637 2.801 -2.866", "H -1.104 3.706 -0.681", "H 1.175 4.437 -1.372", "H -0.301 3.266 -2.999", "H -0.030 0.068 -0.976", "H 2.028 -0.058 2.216", "H 2.918 2.221 1.747", "H 0.542 1.929 2.435", "H 0.971 -4.463 0.283", "H -0.137 -2.690 -1.107", "H 2.227 -3.381 -1.601", "H 1.711 -2.071 0.479", "H -4.658 -0.489 1.973", "H -3.469 -0.502 3.326", "H -3.797 -2.012 2.401", "H -3.457 1.329 0.948", "H -1.704 1.162 0.578", "H -2.248 1.312 2.285", "H -1.444 -2.241 1.940", "H -0.545 -0.901 1.149", "H -1.100 -0.724 2.851", "H -3.032 -2.219 0.117", "H -2.129 -0.867 -0.654", "H -3.889 -0.693 -0.311", "H 2.073 -1.830 -3.289", "H 2.183 -0.307 -2.932", "H 3.839 -1.289 0.019", "H 3.599 -0.064 -0.922", "H 3.191 3.575 -2.491", "H 3.184 2.010 -2.423"]}, "run_times": ["search by a learned potential (OrbMol-v2) plus a model of solvation (42 atoms): 1,531 s on 32 vCPUs (AMD EPYC).", "convergence of saddles, with the descents to their ends, by B3LYP-D4 in C-PCM water, in PySCF, 2 runs (42 atoms): 2,097 to 2,344 s each on 16 vCPUs (AMD EPYC, Intel Xeon).", "relaxation of the lowest candidates by B3LYP-D4 in C-PCM water, in PySCF, 3 runs (42 atoms): 1,260 to 1,913 s each on 16 vCPUs (AMD EPYC, Intel Xeon).", "vibrations by B3LYP-D4 in C-PCM water, in PySCF, 10 runs (42 atoms): 1,218 to 1,630 s each on 32 vCPUs (AMD EPYC, Intel Xeon).", "search by a learned potential (OrbMol-v2) plus a model of solvation, 3 runs (12 to 28 atoms): 18 to 2,044 s each on 16 vCPUs (AMD EPYC).", "relaxation of the lowest candidates by B3LYP-D4 in C-PCM water, in PySCF, 2 runs (14 to 28 atoms): 34 to 419 s each on 8 vCPUs (AMD EPYC, Intel Xeon).", "vibrations by B3LYP-D4 in C-PCM water, in PySCF, 3 runs (12 to 28 atoms): 192 to 659 s each on 16 vCPUs (AMD EPYC).", "search by a learned potential (OrbMol-v2) plus a model of solvation, 2 runs (3 to 5 atoms): 10 to 15 s each on 4 vCPUs (AMD EPYC).", "relaxation of the lowest candidates by B3LYP-D4 in C-PCM water, in PySCF, 3 runs (3 to 12 atoms): 17 to 55 s each on 4 vCPUs (AMD EPYC).", "vibrations by B3LYP-D4 in C-PCM water, in PySCF, 2 runs (3 to 5 atoms): 7 to 17 s each on 4 vCPUs (AMD EPYC).", "def2-TZVPD single points in PySCF, in four functionals in SMD water, and in ωB97M-V also in C-PCM and a vacuum, 5 runs (42 atoms): 837 to 1,182 s each on 16 vCPUs (AMD EPYC, Intel Xeon).", "def2-TZVPD single points in PySCF, in four functionals in SMD water, and in ωB97M-V also in C-PCM and a vacuum, 5 runs (3 to 28 atoms): 18 to 758 s each on 4 vCPUs (AMD EPYC)."]}